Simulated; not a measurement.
{"formula": "ZrSnO4", "space_group": "Cmmm", "property": "Seebeck coefficient against doping and temperature", "of": {"carriers": "electrons"}, "method": {"name": "Boltzmann equation at a constant relaxation time, on HSE06's bands with spin–orbit coupling, as our own script fitted them to its levels and r²SCAN's", "program": "The DFT code and BoltzTraP2 26.3.1"}, "notes": ["BoltzTraP2 interpolated the bands from 155 k-points that symmetry leaves distinct, and misses further points near the edges by about 1 meV.", "Each mass is that of one parabolic band with as many electrons and the same conductivity or Seebeck coefficient.", "The values without an axis are for grains of all orientations side by side.", "While one sign of carrier conducts, the coefficient depends on how the relaxation time changes with energy, and not on its length. The second set of values has scattering in proportion to the density of states, which in doped crystals missed measurements by more, nearly always falling short, and sometimes had the wrong sign.", "The highest power factor is sought among the dopings of 10¹⁷ to 10²¹ per cm³ that give the coefficient the carriers' own sign, and leave the Fermi level within 0.5 eV of the gap.", "Doping only moves the Fermi level in the static crystal's bands, which is crude at 10²¹ per cm³. Phonon drag and polarons are left out, and whether the crystal can be so doped or so heated isn't calculated.", "The remaining notes are on the crystal's structure and ground state.", "The gap in r²SCAN is typically 20 to 30% too narrow, by our tests."], "caution": "Some of these results are doubtful; see the notes after them.", "values": {"net_doping_per_cm3": [1e+18, 1e+19, 1e+20, 1e+21], "seebeck_coefficient_microvolt_per_K": {"300 K": [-374, -187, -56, null], "600 K": [-466, -271, -106, null], "900 K": [-520, -324, -146, null]}, "seebeck_coefficient_with_scattering_by_density_of_states_microvolt_per_K": {"300 K": [-324, -144, -33, null], "600 K": [-414, -222, -68, null], "900 K": [-466, -271, -99, null]}, "seebeck_coefficient_by_axis_microvolt_per_K": {"a": {"300 K": [-376, -188, -58, null], "600 K": [-468, -274, -109, null], "900 K": [-524, -328, -151, null]}, "b": {"300 K": [-372, -184, -53, null], "600 K": [-460, -266, -99, null], "900 K": [-511, -315, -135, null]}, "c": {"300 K": [-376, -188, -57, null], "600 K": [-468, -273, -108, null], "900 K": [-523, -327, -149, null]}}, "conductivity_over_relaxation_time_1e18_per_ohm_m_s": {"300 K": [0.07, 0.69, 6.5, null], "600 K": [0.067, 0.67, 6.3, null], "900 K": [0.065, 0.64, 6.1, null]}, "conductivity_over_relaxation_time_by_axis_1e18_per_ohm_m_s": {"a": {"300 K": [0.073, 0.72, 6.9, null], "600 K": [0.071, 0.71, 6.8, null], "900 K": [0.069, 0.69, 6.7, null]}, "b": {"300 K": [0.058, 0.56, 4.9, null], "600 K": [0.054, 0.53, 4.7, null], "900 K": [0.05, 0.49, 4.5, null]}, "c": {"300 K": [0.08, 0.79, 7.5, null], "600 K": [0.077, 0.77, 7.4, null], "900 K": [0.075, 0.75, 7.2, null]}}, "fermi_level_above_the_conduction_band_bottom_eV": {"300 K": [-0.05, 0.03, 0.19, null], "600 K": [-0.15, -0.02, 0.17, null], "900 K": [-0.27, -0.09, 0.15, null]}, "conductivity_mass_in_electron_masses": {"300 K": [0.4, 0.41, 0.44, null], "600 K": [0.42, 0.42, 0.45, null], "900 K": [0.44, 0.44, 0.46, null]}, "seebeck_mass_in_electron_masses": {"300 K": [0.4, 0.4, 0.41, null], "600 K": [0.4, 0.4, 0.42, null], "900 K": [0.41, 0.41, 0.42, null]}, "highest_power_factor_over_relaxation_time_1e10_W_per_m_K2_s": {"300 K": 2.6, "600 K": 7.3, "900 K": 13}, "doping_at_that_power_factor_per_cm3": {"300 K": 2e+19, "600 K": 7e+19, "900 K": 1e+20}, "seebeck_coefficient_at_that_power_factor_microvolt_per_K": {"300 K": -131, "600 K": -131, "900 K": -134}, "gap_of_these_bands_eV": 3.9}, "structure": {"cell": {"a": 6.799, "b": 6.866, "c": 3.218}, "sites": [["Zr", "2a", 0, 0, 0], ["Sn", "2c", 0.5, 0, 0.5], ["O", "4h", 0.1965, 0, 0.5], ["O", "4i", 0, 0.3076, 0]], "relaxed_in": "r²SCAN", "starting_structure": "a calculated one from the Alexandria database"}, "ground_state": {"method": "r²SCAN", "program": "dft", "energy_above_hull_meV_per_atom": 41, "magnetic_order": "none"}, "notes_on_the_results": {"notes": ["The bands are r²SCAN's, corrected by a fit to HSE06's own levels at 67 k-points. Near the edges the fit misses a point that is left out of it by about 2 meV, on average.", "The bands have a gap of 3.90 eV, against a gap of 2.84 eV in r²SCAN with spin–orbit coupling.", "Within 0.3 eV of their bottom, the conduction bands have minima at Γ (one valley).", "A null Seebeck coefficient at one doping is where the Fermi level would lie over 0.5 eV beyond the gap, which wasn't calculated.", "The remaining notes are on the crystal's structure and ground state.", "Learned potentials relaxed some other structures of this formula and put them higher, and DFT didn't calculate them, so one may still be lower."], "on_the_method": {"known_error": "In our only tests with gaps over 1 eV in r²SCAN, on three oxides and TiCoSb, whose gaps reach 2.2 eV, it fell short of all 14 measured coefficients, typically by a third."}}, "run_times": {"this_property": ["r²SCAN+SOC single point with band energies (6 atoms, 128 k-points, bands at 97 k-points): 9 s on 16 vCPUs (AMD EPYC).", "r²SCAN+SOC single point with band energies, 3 runs (6 atoms, 128 k-points): from 12 s (bands at 19 k-points) to 15 s (bands at 49 k-points) on 4 vCPUs (AMD EPYC), summing to 40 s.", "Gaussian-process model of a hybrid's correction to the bands, 3 runs: 1 to 2 s each on 4 vCPUs (AMD EPYC), summing to 5 s.", "HSE06+SOC single point with band energies, 2 runs (6 atoms, 64 k-points, light settings): 32 s (bands at 28 k-points) and 34 s (bands at 20 k-points) on 16 vCPUs (AMD EPYC).", "BoltzTraP2, band interpolation and Boltzmann transport (6 atoms, 5 bands, 155 irreducible k-points): 7 s on 4 vCPUs (AMD EPYC).", "BoltzTraP2, band interpolation and search for valleys (6 atoms, 5 bands, 155 irreducible k-points): 4 s on 4 vCPUs (AMD EPYC).", "Together these used 24 vCPU-minutes."]}}